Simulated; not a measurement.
{"formula": "Bi0.5Sb1.5MgO6", "space_group": "P4_2/mnm", "property": "random alloy", "of": {"alloy": "(Bi1-xSbx)2MgO6", "x": 0.75}, "method": {"name": "r²SCAN on a special quasirandom cell of 126 atoms, at 0 K and without the entropy of mixing; the gap is HSE06's without spin–orbit coupling, self-consistent on one k-point, plus what a dense mesh adds in the end members, and with degenerate band edges averaged", "program": "The DFT code, and icet 4.0 for the arrangement", "known_error": "In our tests on 31 oxides and halides of Zn, Cd, Ga, In, Ge, Sn or Sb, HSE06's gap was nearly always narrower than the measured one, by 0.55 eV on average; in 15 alloys, mostly of tetrahedral semiconductors, its bowing was 0.2 eV off on average."}, "notes": ["In our tests two codes' mixing energies differed by up to 1.3 meV per atom, which here would be 0.03 eV in the interaction parameter.", "The distances are means over each shared site's 6 nearest atoms."], "structure": {"cell": {"a": 4.712, "c": 9.386}, "sites": [[{"Bi": 0.25, "Sb": 0.75}, "4e", 0, 0, 0.3324], ["Mg", "2a", 0, 0, 0], ["O", "4f", 0.3085, 0.3085, 0], ["O", "8j", 0.303, 0.303, 0.3296]], "relaxed_in": "r²SCAN", "starting_structure": "one between the relaxed Bi2MgO6 and MgSb2O6, both begun in the structure of Bi2MgO6, which is a calculated one from the Materials Project"}, "values": {"band_gap_eV": 2.25, "band_gap_with_spin_orbit_eV": 2.28, "gap_type": "direct", "valence_top_at": "Γ", "conduction_bottom_at": "Γ", "bowing_at_this_x_eV": 2.17, "end_members_gaps_in_this_structure_eV": {"Bi2MgO6": 1.04, "MgSb2O6": 3.2}, "mixing_energy_meV_per_atom": 5.8, "interaction_parameter_eV_per_shared_site": 0.139, "formation_energy_eV_per_atom": -1.806, "density_g_per_cm3": 6.49, "volume_Å3_per_atom": 11.58, "volume_above_vegards_law_percent": 0.0, "mean_nearest_neighbour_distances_Å": {"Bi–O": 2.09, "Sb–O": 1.99}}, "ground_state": {"method": "r²SCAN", "program": "dft", "energy_above_hull_meV_per_atom": 11}, "notes_on_the_results": {"notes": ["The gap with spin–orbit coupling is HSE06's, plus the 0.03 eV that the coupling adds to r²SCAN's gap in this cell.", "Among measured and predicted phases the hull is of BiSbO4 (C2/c), MgSb2O6 (P4_2/mnm), Mg4Sb2O9 (P-3c1) and solid O2 (C2/m), and lies 5 meV per atom below the end members in this structure, from which the mixing energy is taken.", "The structure is the supercell's average, in Bi2MgO6's symmetry, and the atoms lie up to 0.13 Å from its sites. A learned potential took the relaxation's first steps, and DFT finished it.", "The formation energy is relative to rhombohedral Sb, rhombohedral Bi, hcp Mg and O₂ molecules."]}, "run_times": {"this_property": ["r²SCAN single point, 5 runs (18 atoms): from 6 s (75 k-points, light settings) to 14 s (75 k-points, spin-polarised) on 4 vCPUs (AMD EPYC), summing to 50 s.", "r²SCAN relaxation (18 atoms, 192 k-points, 5 steps): 8 s on 16 vCPUs (AMD EPYC).", "r²SCAN single point with band energies (18 atoms, 100 k-points, bands at 78 k-points): 8 s on 16 vCPUs (AMD EPYC).", "r²SCAN single point with band energies (18 atoms, 100 k-points, bands at 3 k-points): 10 s on 4 vCPUs (AMD EPYC).", "r²SCAN+SOC single point with band energies, 2 runs (18 atoms, 75 k-points): 11 s (with a search for the band edges over many further k-points) and 26 s (bands at 10 k-points) on 16 vCPUs.", "The learned potential PET-MAD, first guess at the structure, which DFT may not use (18 atoms): 14 s on 4 vCPUs (Intel Xeon).", "r²SCAN single point, 4 runs (18 atoms): from 13 s (75 k-points, spin-polarised) to 20 s (56 k-points) on 4 vCPUs (Intel Xeon), summing to 66 s.", "r²SCAN relaxation (18 atoms, 75 k-points, 6 steps): 14 s on 4 vCPUs (Intel Xeon).", "r²SCAN relaxation (126 atoms, 2×2×2 k-mesh, 5 steps): 1.8 min on 16 vCPUs (Intel Xeon).", "r²SCAN single point with band energies, 2 runs: 13 s (18 atoms, 75 k-points, bands at 58 k-points) and 23 s (126 atoms, 1 k-point, bands at 1 k-point) on 16 vCPUs (Intel Xeon).", "r²SCAN single point with band energies, 3 runs (18 atoms): from 7 s to 9 s (both of those: 7 k-points, bands at 1 k-point) on 4 vCPUs (Intel Xeon), summing to 25 s.", "The learned potential PET-MAD, relaxations of the shaken end members, with the choice of their supercell (126 atoms): 59 s on 4 vCPUs (AMD EPYC).", "HSE06 single point with band energies, 4 runs (18 atoms, bands at 1 k-point): from 12 s (7 k-points) to 26 s (64 k-points) on 16 vCPUs (Intel Xeon), summing to 75 s.", "icet and the learned potential PET-MAD, search for a special quasirandom structure, and its relaxation to start DFT from (126 atoms): 60 s on 4 vCPUs (AMD EPYC).", "r²SCAN+SOC single point with band energies, 2 runs (18 atoms, 7 k-points, bands at 1 k-point): 22 to 25 s each on 4 vCPUs (Intel Xeon).", "r²SCAN+SOC single point with band energies (126 atoms, 1 k-point, bands at 1 k-point): 1.8 min on 16 vCPUs (Intel Xeon).", "HSE06 single point with unfolded bands (126 atoms, 1 k-point, bands at 1 k-point): 22 min on 16 vCPUs (Intel Xeon).", "Together these used 7.8 vCPU-hours.", "Of these, the runs added for a random alloy's supercell (methods run: r²SCAN, a learned potential, HSE06, r²SCAN+SOC) used 7.7 vCPU-hours.", "A calculation may also rest on runs that weren't added for it.", "Its runs, timed or not, include those on its pure end members."]}}